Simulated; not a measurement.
{"material": "an amorphous solid of 70.0% TeO₂, 19.0% WO₃, 7.0% Na₂O, 4.0% Nb₂O₅ by moles", "nominal_atomic_percent": {"Na": 4.18, "Nb": 2.39, "O": 66.87, "Te": 20.9, "W": 5.67}, "how_its_cells_were_made": "The learned potential PET-MAD-S 1.6 cooled 6 melts of about 100 atoms (starting temperature 2500 to 2900 K) at 56 to 63 K/ps, with its pressure corrected to DFT's, to 45% of their starting temperature, and then to 300 K in a few ps. VASP, in r²SCAN+rVV10 without spin, then relaxed each glass's atoms and volume at 0 K. Springs kept the hot anions from pairing. So fast a quench leaves more disorder than a real glass has, and the composition may really crystallise or unmix.", "cell": "Number 5 of 6. One cell's values scatter about the glass's.", "atoms_in_the_cell": {"Na": 4, "Nb": 2, "O": 67, "Te": 21, "W": 6}, "structure": {"method": "A learned potential's quench, last relaxed in r²SCAN+rVV10 by our DFT code.", "cubic_cell_side_angstrom": 11.541, "positions_angstrom": {"Na": [[1.02, 9.97, 10.81], [6.02, 3.0, 5.7], [8.06, 1.32, 0.14], [6.8, 8.92, 2.52]], "Nb": [[3.64, 8.35, 10.07], [5.16, 10.95, 11.28]], "O": [[10.35, 1.59, 9.75], [4.33, 6.87, 9.1], [8.53, 9.24, 7.05], [8.96, 9.38, 2.32], [4.17, 1.73, 3.7], [5.62, 2.71, 8.07], [10.01, 6.78, 7.86], [10.94, 8.94, 0.46], [6.34, 4.87, 4.17], [6.6, 6.42, 1.93], [7.56, 2.36, 4.04], [0.07, 3.07, 0.16], [2.07, 4.88, 10.73], [3.98, 9.87, 6.21], [2.0, 7.48, 10.7], [6.6, 10.91, 7.98], [9.5, 7.62, 5.34], [5.31, 9.44, 9.89], [2.05, 8.1, 1.65], [3.98, 4.07, 5.05], [6.04, 8.03, 7.39], [2.9, 0.65, 5.68], [2.39, 2.31, 10.48], [11.15, 7.83, 3.17], [7.3, 8.08, 11.38], [8.21, 3.92, 7.67], [1.27, 10.16, 6.63], [10.24, 4.17, 2.3], [0.6, 3.16, 8.89], [4.43, 8.26, 3.11], [5.12, 10.24, 1.54], [5.74, 1.16, 0.73], [2.68, 10.41, 2.94], [2.9, 7.0, 6.99], [10.79, 5.25, 10.09], [2.72, 9.28, 8.73], [8.66, 6.19, 3.5], [9.09, 10.97, 9.08], [1.66, 1.54, 2.69], [5.81, 5.27, 7.47], [0.42, 7.22, 5.86], [8.92, 3.45, 0.06], [4.23, 0.52, 10.18], [9.68, 5.01, 5.85], [4.58, 7.47, 0.26], [10.57, 10.0, 5.19], [4.82, 6.7, 5.34], [8.9, 0.83, 2.15], [8.32, 0.26, 5.97], [7.22, 11.0, 3.84], [7.73, 1.91, 9.49], [9.17, 6.01, 0.34], [10.97, 0.53, 7.21], [2.94, 4.0, 2.67], [0.21, 5.96, 0.97], [3.34, 9.81, 11.5], [7.05, 10.97, 10.76], [5.64, 0.53, 5.85], [1.13, 0.28, 9.35], [0.54, 0.56, 0.3], [5.69, 3.92, 1.38], [10.23, 1.1, 4.44], [3.12, 4.1, 8.4], [11.46, 10.89, 2.58], [2.37, 6.13, 4.31], [4.83, 3.14, 10.46], [8.12, 6.03, 9.3]], "Te": [[6.94, 3.57, 9.14], [4.29, 5.55, 3.86], [2.63, 2.84, 4.09], [0.05, 0.04, 5.51], [4.53, 2.61, 0.83], [7.45, 9.8, 9.29], [7.49, 4.85, 2.71], [8.46, 5.82, 7.15], [6.98, 10.5, 6.08], [10.39, 6.16, 4.38], [2.86, 10.79, 7.42], [4.29, 11.47, 4.62], [3.82, 2.33, 9.0], [2.17, 7.69, 5.37], [1.42, 4.87, 8.97], [2.0, 6.25, 0.69], [11.5, 1.23, 2.01], [9.65, 6.77, 10.18], [10.32, 8.67, 6.73], [9.28, 1.14, 8.25], [6.27, 6.59, 0.01]], "W": [[8.41, 0.85, 3.86], [0.67, 1.71, 10.25], [10.66, 9.23, 2.16], [10.32, 4.37, 0.56], [3.5, 9.22, 1.96], [4.89, 6.75, 7.25]]}}, "density": {"method": "The volume that VASP's r²SCAN+rVV10 gave after the learned potential's quench.", "known_error": "It was 4% from the measured density (root mean square) in 45 oxide glasses and dense films.", "g_per_cm3": 5.54}, "thermal_conductivity": {"method": "Calculated by the harmonic theory of Allen and Feldman, in r²SCAN+rVV10 without spin, by our plane-wave PAW DFT code. That relaxed the cell's atoms again at its volume, to 0.003 eV/Å, and found its force constants by perturbation theory, at 500 eV and Γ. They were interpolated to 4×4×4 wavevectors, with the long-ranged forces of the Born charges. A mode's diffusivity sums its couplings to the others by the heat flux, and we gave that sum's delta function a Gaussian's standard deviation of 0.95 meV, which is four spacings of the lower half of the modes. The modes have Bose–Einstein statistics, and the structure is frozen at every temperature. Anharmonicity, the long free paths of sound waves, any electrons' heat and a film's interfaces are left out.", "known_error": "It usually reads low, and it failed its check on films. For about 55 bulk oxide glasses at room temperature, it gave a median 0.8 of the measured value, and 0.65 to 1.1 for eight in ten. About a quarter of those were measured as diffusivities, which we multiplied by our own heat capacities. For 19 oxide and nitride films the median was 0.8 too, but that range was 0.5 to 1.6, and it predicted the changes between one laboratory's films no better than assuming none. In–Zn and In–Ga–Zn oxides read 0.45 to 0.75, and no oxide of Hf or Zr could be checked. Other temperatures are nearly unchecked, and the cold values can be much lower still, as Si₃N₄'s was at 100 K.", "at_300_k_w_per_m_k": 0.499, "along_x_y_and_z_at_300_k_w_per_m_k": [0.511, 0.498, 0.489], "by_temperature_w_per_m_k": {"100 K": 0.286, "150 K": 0.368, "200 K": 0.426, "250 K": 0.468, "300 K": 0.499, "400 K": 0.539, "500 K": 0.562, "600 K": 0.577}}, "dielectric_response": {"method": "Perturbation theory in r²SCAN+rVV10 by our DFT code, on a shifted 2×2×2 mesh, with the ions' part from the harmonic modes at Γ. One soft mode can dominate that part in a cell.", "known_error": "These weren't themselves checked against measurements. In 356 oxide cells both constants were a median 2% above those of a method in VASP, whose static constant erred by about 25% against measured oxides. That one was 1.6 to 1.8 times too high for five of nine films with much La or Zr, and only 0.4 to 0.6 of the four highest measured constants, those of Nb₂O₅, SrTa₂O₆, LaLuO₃ and a bismuth borate.", "electronic_dielectric_constant": 4.23, "static_dielectric_constant": 22.5, "mean_born_charges_e": {"Na": 1.23, "Nb": 6.02, "O": -2.15, "Te": 4.5, "W": 5.37}}, "run_times": ["r²SCAN+rVV10 relaxation, perturbation theory with a field and Allen–Feldman sums in our DFT code (100 atoms): 772 s on 16 vCPUs (AMD EPYC)."]}